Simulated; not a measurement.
{"formula": "NiPd2F9", "space_group": "P321", "property": "a calculation that gave no result", "of": {"calculation": "a fit to the energies of spin orders", "settings": {"transition": "Curie"}}, "method": {"name": "a fit to the energies of spin orders, for the crystal as relaxed in r²SCAN+U (U = 2.4 eV on Ni)", "program": "The DFT code for the ground state"}, "notes": ["The remaining notes are on the crystal's structure and ground state.", "r²SCAN+U can choose the wrong magnetic order, or give one to a crystal that really has none."], "caution": "The crystal's structure or ground state is in some doubt; see the notes after the results.", "structure": {"cell": {"a": 5.001, "c": 7.136}, "sites": [["Ni", "1a", 0, 0, 0], ["Pd", "2d", "1/3", "2/3", 0.3355], ["F", "3f", 0.6404, 0, 0.5], ["F", "6g", 0.0436, 0.3317, 0.1761]], "relaxed_in": "r²SCAN+U (U = 2.4 eV on Ni)", "starting_structure": "a calculated one, made by putting other elements into a structure from the Materials Project or the Crystallography Open Database and relaxing it with the learned potential PET-OMat"}, "ground_state": {"method": "r²SCAN+U", "program": "dft", "energy_above_hull_meV_per_atom": 85, "magnetic_order": "ferrimagnetic"}, "notes_on_the_results": {"notes": ["The calculation in r²SCAN+U (U = 2.4 eV on Ni) gave no ordering temperature. The couplings were to be fitted to the energies of collinear orders. 14 runs were made, in cells of up to 24 atoms, of which 5 are left out, for moments that changed their sizes or directions. The k-meshes have 60 to 144 points. The order's distortion, which is averaged out of the structure, is left out of these runs too. It lowers the calculated order, so the model can understate that order's stability and its ordering temperature. That leaves too few to fix the couplings, so there are no values. Spins that turn over or change size with their order don't follow a Heisenberg model.", "The remaining notes are on the crystal's structure and ground state.", "A distortion to a lower symmetry strains the crystal by up to 1.4% and shifts atoms by up to 0.07 Å, which is averaged out in the structure that is given.", "The crystal has moments on Pd, which has no U, and in our tests on such compounds so narrow a gap in r²SCAN+U was typically a seventh of HSE06's."]}, "run_times": {"this_calculation": ["r²SCAN+U single point, 9 runs (24 atoms, spin-polarised): from 19 s to 33 s (both of those: 60 k-points) on 16 vCPUs (AMD EPYC), summing to 3.8 min.", "r²SCAN+U single point, 5 runs (spin-polarised): from 44 s (12 atoms, 144 k-points) to 87 s (24 atoms, 72 k-points) on 4 vCPUs, summing to 5.2 min.", "Together these used 81 vCPU-minutes."]}}